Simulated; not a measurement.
{"material": "Ta on In₂AsP(110)", "family": "semiconductors under one contact", "design": {"semiconductor": "In2AsP", "face": "(110)", "contact": "Ta"}, "name": "Ta on In₂AsP(110)", "semiconductor": "In2AsP", "semiconductor_face": "(110)", "contact": "Ta", "contact_structure": "bcc", "contact_space_group": "Im-3m", "spin": "none, so any magnetic order is left out", "terminating_element": null, "segregated_element": null, "method": "Periodic cells of alternating semiconductor and contact, each with two interfaces and its own orientation of the contact, which takes the strain. The learned potential PET-MAD chose each cell's endings and arrangement. Our DFT code then relaxed all but the semiconductor's middle in r²SCAN (PAW, 480 eV). A barrier joins r²SCAN's Fermi level to the bulk's HSE06 band edges through the electrostatic potential in that middle, with spin–orbit coupling in the valence edge. It and the interface energy are means of the cell's two interfaces. The interface energy is against the bulk semiconductor and the strained contact, whose strain energy is the learned potential's, at the chemical potentials given, which are in the middle of any range that is left free, and against the pure element for any added atoms. That with no reservoir has each cell at the potentials that favour it least, of those that the two crystals allow with the difference between the two mixed elements held as given. A relaxation has settled once its forces are under 0.12 eV/Å and the next step promises under 0.03 eV, or once they are under 0.35 eV/Å and two steps have gained under 0.03 eV.", "check_against_measurements": {"summary": "The calculated electron barriers were compared with 84 published values, for cleanly laid metals and a few silicides on 16 semiconductors, and their difference between two semiconductors under one contact was 0.42 eV off (root mean square), or 0.38 eV without two partly finished cases. Diamond, SiC, GaN and ZnO were then set aside, as their barriers had been 0.6 to 1.2 eV off in separate checks of changing the contact, and on the other eleven it was 0.30 eV off, against 0.58 eV for predicting none, with barriers that were 0.16 eV too low on average, and nearly 0.4 eV on ZnS, ZnTe and CdTe. The difference between two contacts on one III–V crystal was worse than predicting none, and so was that between two nitrides or other such compounds on Si or Ge. On Ge, counting a later comparison, six of the seven contacts that were calculated under 0.35 eV measure 0.49 to 0.60. The ordered alloys, InAs, GaSb, AlSb, AlP, BP, BAs, BeTe, CdSe, the polar faces of CdS, compound contacts on any of these but Si and Ge, hole barriers, interface energies and the effect of changing the face are unchecked.", "properties": {"electron barrier": {"bar": "missed, with an error in a change of 0.42 eV, against a bar of 0.40 and 1.50 for predicting no change, once two partly finished cases are counted", "least_change_taken_as_resolved": "0.45 eV"}}, "failed": {"a barrier's change between two contacts on one III–V crystal": "an error in a change of 0.22 eV, against a bar of 0.40 and 0.17 for predicting no change", "a barrier's change between two nitrides or other such compounds on Si or Ge": "an error in a change of 0.36 eV, against a bar of 0.40 and 0.26 for predicting no change"}}, "notes": ["arsenic's chemical potential is against its layers as r²SCAN relaxed them, which lie much further apart than in grey arsenic", "every interface is clean and at 0 K; the search lets the outer 3 to 4 Å of each crystal mix, which for a reactive metal can take up most or all of the contact, as that may be only 11 Å thick", "the search is short and can miss the lowest arrangement, and the barriers have no image lowering or band bending", "the k-mesh is shifted to leave out the zone's centre, so states at a band's very edge aren't sampled; a negative barrier means that the Fermi level lies in the band, and its size is rough", "VASP supplied the band edges' small steps from the k-mesh to the true extrema, and the spin–orbit shift", "the two mixed elements' chemical potentials differ as the energies of formation of InAs and InP do, or as nearly as the contact allows", "In₂AsP is an ordered crystal, which stands for the alloy with equal parts"], "caution": "Some of these results are doubtful; see the notes after them.", "electron_barrier_eV": 0.13, "hole_barrier_eV": 0.62, "hse06_band_gap_eV": 0.75, "interface_energy_J_per_m2": -0.21, "interface_energy_with_no_reservoir_J_per_m2": -0.06, "values_are": "means over the cells", "cells_without_a_result": 0, "barrier_standard_error_eV": 0.1, "barrier_standard_error_is": "from the 0.14 eV by which such a contact's cells usually scatter", "chemical_potentials_against_the_elements_eV": {"In": -0.37, "As": -0.39, "P": -0.37, "Ta": 0.0}, "cells": [{"contact_face": "(100)", "contact_strains_percent": [4.9, -1.1], "area_angstrom2": 102.0, "formula": "As24In45P28Ta72", "electron_barrier_eV": 0.2, "hole_barrier_eV": 0.55, "interface_energy_J_per_m2": -0.34, "rough_electron_barriers_at_the_semiconductors_upper_and_lower_faces_from_the_field_in_its_middle_eV": [0.12, 0.29], "depth_of_the_deepest_atom_whose_bonding_differs_from_the_bulks_angstrom": 4.2, "k_mesh": [4, 2, 1], "largest_force_eV_per_angstrom": 0.1, "relaxation_settled": true, "thickest_mixed_layer_angstrom": 0.0, "contact_atoms": 72, "contact_atoms_over_3.6_angstrom_from_the_semiconductors": 37, "structure_from_the_learned_potential": {"lattice_angstrom": [[4.248, 6.001, 0.0], [-12.744, 6.001, 0.0], [-3.198, 4.319, 37.923]], "species": ["Ta", "Ta", "Ta", "Ta", "Ta", "Ta", "Ta", "Ta", "Ta", "Ta", "Ta", "Ta", "Ta", "Ta", "Ta", "Ta", "Ta", "Ta", "Ta", "Ta", "Ta", "Ta", "Ta", "Ta", "Ta", "Ta", "Ta", "P", "P", "P", "P", "As", "As", "As", "As", "In", "In", "In", "In", "In", "In", "P", "P", "In", "P", "P", "In", "As", "As", "As", "As", "In", "In", "In", "In", "In", "P", "In", "P", "In", "P", "In", "P", "As", "As", "As", "As", "In", "In", "In", "In", "In", "P", "In", "P", "In", "P", "In", "P", "As", "As", "As", "As", "In", "In", "In", "In", "In", "P", "In", "P", "In", "P", "In", "P", "As", "In", "In", "As", "In", "In", "As", "As", "P", "In", "P", "P", "In", "P", "In", "In", "In", "In", "In", "In", "In", "As", "As", "As", "As", "P", "P", "P", "P", "Ta", "Ta", "Ta", "Ta", "Ta", "Ta", "Ta", "Ta", "Ta", "Ta", "Ta", "Ta", "Ta", "Ta", "Ta", "Ta", "Ta", "Ta", "Ta", "Ta", "Ta", "Ta", "Ta", "Ta", "Ta", "Ta", "Ta", "Ta", "Ta", "Ta", "Ta", "Ta", "Ta", "Ta", "Ta", "Ta", "Ta", "Ta", "Ta", "Ta", "Ta", "Ta", "Ta", "Ta", "Ta"], "cartesian_positions_angstrom": [[-4.003, 5.316, -15.459], [-7.323, 5.995, -15.432], [-3.544, 8.648, -15.45], [-0.205, 7.978, -15.452], [-6.815, 9.338, -15.428], [-10.592, 6.688, -15.415], [-1.152, 1.332, -15.426], [-0.669, 4.651, -15.428], [-10.127, 9.997, -15.417], [-5.886, 3.981, -13.919], [-8.232, 11.341, -13.87], [-2.112, 6.644, -13.903], [-2.575, 3.32, -13.881], [0.733, 2.676, -13.809], [1.208, 5.996, -13.823], [-5.449, 7.313, -13.847], [-8.682, 8.036, -13.816], [-4.948, 10.669, -13.8], [-10.624, 6.714, -12.225], [-3.48, 8.598, -12.266], [-7.312, 5.955, -12.21], [-0.25, 7.998, -12.178], [-3.989, 5.31, -12.18], [-1.165, 1.31, -12.127], [-0.723, 4.687, -12.142], [-6.765, 9.4, -12.101], [-10.093, 10.026, -12.077], [-8.156, 11.356, -11.232], [-5.94, 3.992, -11.281], [-2.12, 6.657, -11.282], [-2.617, 3.318, -11.247], [0.69, 2.695, -11.014], [-8.65, 7.916, -11.032], [-5.386, 7.31, -11.071], [1.175, 6.016, -10.98], [-5.807, 9.565, -9.188], [-9.907, 9.521, -8.985], [-1.942, 3.929, -8.755], [-6.407, 3.958, -8.699], [-4.303, 5.938, -7.586], [4.137, 5.952, -7.575], [-2.169, 1.572, -7.519], [-2.22, 7.615, -7.506], [-8.468, 5.948, -7.545], [-10.618, 7.465, -7.492], [-6.355, 7.599, -7.468], [-0.115, 6.092, -7.53], [-8.496, 4.501, -5.309], [-4.248, 4.501, -5.309], [-8.496, 10.502, -5.309], [0.0, 4.501, -5.309], [-6.372, 8.954, -5.309], [-2.124, 8.954, -5.309], [-10.62, 8.954, -5.309], [-2.124, 2.953, -5.309], [-8.496, 6.048, -3.186], [-6.372, 7.501, -3.186], [-4.248, 6.048, -3.186], [-2.124, 7.501, -3.186], [0.0, 0.047, -3.186], [-10.62, 7.501, -3.186], [0.0, 6.048, -3.186], [-2.124, 1.5, -3.186], [-8.496, 4.501, -1.062], [-4.248, 4.501, -1.062], [-8.496, 10.502, -1.062], [0.0, 4.501, -1.062], [-6.372, 8.954, -1.062], [-2.124, 8.954, -1.062], [-10.62, 8.954, -1.062], [-2.124, 2.953, -1.062], [-8.496, 6.048, 1.062], [-6.372, 7.501, 1.062], [-4.248, 6.048, 1.062], [-2.124, 7.501, 1.062], [0.0, 0.047, 1.062], [-10.62, 7.501, 1.062], [0.0, 6.048, 1.062], [-2.124, 1.5, 1.062], [-8.496, 4.501, 3.186], [-4.248, 4.501, 3.186], [-8.496, 10.502, 3.186], [0.0, 4.501, 3.186], [-6.372, 8.954, 3.186], [-2.124, 8.954, 3.186], [-10.62, 8.954, 3.186], [-2.124, 2.953, 3.186], [-8.496, 6.048, 5.309], [-6.372, 7.501, 5.309], [-4.248, 6.048, 5.309], [-2.124, 7.501, 5.309], [0.0, 0.047, 5.309], [-10.62, 7.501, 5.309], [0.0, 6.048, 5.309], [-2.124, 1.5, 5.309], [-4.26, 4.49, 7.406], [-2.131, 2.948, 7.416], [-2.144, 8.936, 7.408], [-8.497, 4.51, 7.427], [-6.385, 8.938, 7.434], [-10.605, 8.958, 7.445], [-8.482, 10.574, 7.49], [-0.011, 4.521, 7.534], [-2.246, 1.544, 9.593], [-4.242, 5.91, 9.636], [-6.337, 7.498, 9.627], [-2.225, 7.602, 9.612], [-8.505, 5.936, 9.671], [-10.528, 7.591, 9.67], [-0.02, 0.133, 9.712], [-0.142, 6.055, 9.715], [-9.3, 9.578, 10.961], [-5.527, 9.588, 10.992], [-6.22, 3.831, 11.084], [-2.978, 3.493, 11.143], [-0.839, 5.051, 12.398], [-7.262, 9.627, 13.208], [-3.917, 8.942, 13.215], [-0.542, 8.286, 13.213], [2.14, 4.305, 13.25], [-7.705, 6.301, 13.398], [-10.984, 6.94, 13.438], [-4.31, 5.667, 13.426], [-1.515, 1.624, 13.447], [-6.244, 4.357, 14.233], [-2.848, 3.683, 14.245], [-9.577, 4.996, 14.329], [-9.11, 8.234, 14.348], [-5.814, 7.575, 14.336], [-8.627, 11.664, 14.352], [-2.496, 7.006, 14.378], [0.864, 6.341, 14.396], [0.374, 2.852, 14.418], [-1.046, 4.977, 15.938], [-4.8, 2.364, 15.985], [-3.892, 8.972, 16.0], [-7.205, 9.616, 16.024], [2.248, 4.28, 16.047], [-7.671, 6.283, 16.048], [-4.35, 5.636, 16.048], [-1.555, 1.626, 16.072], [-10.982, 6.935, 16.081], [-2.449, 6.987, 17.58], [-6.242, 4.292, 17.598], [-5.771, 7.64, 17.602], [-2.922, 3.663, 17.602], [-9.556, 4.94, 17.61], [-9.084, 8.295, 17.621], [0.801, 6.297, 17.604], [0.346, 2.975, 17.616], [-8.623, 11.61, 17.628], [-1.541, 1.641, 19.243], [2.233, 4.304, 19.245], [-10.978, 6.961, 19.254], [-0.575, 8.318, 19.227], [-1.06, 4.984, 19.249], [-3.872, 8.967, 19.231], [-4.347, 5.642, 19.228], [-7.195, 9.626, 19.236], [-7.654, 6.294, 19.238], [-2.941, 3.649, 20.87], [0.826, 6.32, 20.864], [0.347, 2.98, 20.854], [-6.23, 4.303, 20.861], [-2.458, 6.984, 20.857], [-9.547, 4.961, 20.846], [-5.762, 7.635, 20.856], [-8.626, 11.637, 20.859], [-9.084, 8.302, 20.853]]}, "structure_relaxed_in_r2scan": {"lattice_angstrom": [[4.248, 6.001, 0.0], [-12.744, 6.001, 0.0], [-3.194, 4.304, 37.878]], "species": ["Ta", "Ta", "Ta", "Ta", "Ta", "Ta", "Ta", "Ta", "Ta", "Ta", "Ta", "Ta", "Ta", "Ta", "Ta", "Ta", "Ta", "Ta", "Ta", "Ta", "Ta", "Ta", "Ta", "Ta", "Ta", "Ta", "Ta", "P", "P", "P", "P", "As", "As", "As", "As", "In", "In", "In", "In", "In", "In", "P", "P", "In", "P", "P", "In", "As", "As", "As", "As", "In", "In", "In", "In", "In", "P", "In", "P", "In", "P", "In", "P", "As", "As", "As", "As", "In", "In", "In", "In", "In", "P", "In", "P", "In", "P", "In", "P", "As", "As", "As", "As", "In", "In", "In", "In", "In", "P", "In", "P", "In", "P", "In", "P", "As", "In", "In", "As", "In", "In", "As", "As", "P", "In", "P", "P", "In", "P", "In", "In", "In", "In", "In", "In", "In", "As", "As", "As", "As", "P", "P", "P", "P", "Ta", "Ta", "Ta", "Ta", "Ta", "Ta", "Ta", "Ta", "Ta", "Ta", "Ta", "Ta", "Ta", "Ta", "Ta", "Ta", "Ta", "Ta", "Ta", "Ta", "Ta", "Ta", "Ta", "Ta", "Ta", "Ta", "Ta", "Ta", "Ta", "Ta", "Ta", "Ta", "Ta", "Ta", "Ta", "Ta", "Ta", "Ta", "Ta", "Ta", "Ta", "Ta", "Ta", "Ta", "Ta"], "cartesian_positions_angstrom": [[-4.008, 5.314, -15.472], [-7.325, 5.994, -15.438], [-3.545, 8.648, -15.454], [-0.216, 7.988, -15.47], [-6.832, 9.34, -15.433], [-10.602, 6.695, -15.416], [-1.174, 1.342, -15.462], [-0.681, 4.659, -15.456], [-10.152, 10.009, -15.435], [-5.895, 3.978, -13.91], [-8.246, 11.356, -13.889], [-2.116, 6.644, -13.906], [-2.588, 3.326, -13.891], [0.721, 2.692, -13.832], [1.187, 6.013, -13.831], [-5.443, 7.313, -13.842], [-8.695, 8.038, -13.816], [-4.945, 10.668, -13.798], [-10.61, 6.703, -12.258], [-3.515, 8.609, -12.278], [-7.33, 5.951, -12.19], [-0.257, 7.992, -12.179], [-4.009, 5.304, -12.175], [-1.166, 1.322, -12.173], [-0.724, 4.688, -12.169], [-6.766, 9.412, -12.134], [-10.098, 10.043, -12.107], [-8.167, 11.365, -11.255], [-5.962, 3.984, -11.277], [-2.133, 6.647, -11.262], [-2.623, 3.314, -11.253], [0.697, 2.687, -11.017], [-8.662, 7.926, -11.019], [-5.41, 7.329, -11.049], [1.185, 6.02, -10.973], [-6.003, 9.586, -9.152], [-9.893, 9.572, -8.997], [-1.912, 3.935, -8.756], [-6.428, 4.019, -8.678], [-4.3, 5.949, -7.607], [4.17, 5.982, -7.575], [-2.167, 1.563, -7.529], [-2.233, 7.636, -7.544], [-8.451, 5.984, -7.55], [-10.607, 7.481, -7.505], [-6.349, 7.576, -7.453], [-0.131, 6.135, -7.5], [-8.496, 4.501, -5.309], [-4.248, 4.501, -5.309], [-8.496, 10.502, -5.309], [0.0, 4.501, -5.309], [-6.372, 8.954, -5.309], [-2.124, 8.954, -5.309], [-10.62, 8.954, -5.309], [-2.124, 2.953, -5.309], [-8.496, 6.048, -3.186], [-6.372, 7.501, -3.186], [-4.248, 6.048, -3.186], [-2.124, 7.501, -3.186], [0.0, 0.047, -3.186], [-10.62, 7.501, -3.186], [0.0, 6.048, -3.186], [-2.124, 1.5, -3.186], [-8.496, 4.501, -1.062], [-4.248, 4.501, -1.062], [-8.496, 10.502, -1.062], [0.0, 4.501, -1.062], [-6.372, 8.954, -1.062], [-2.124, 8.954, -1.062], [-10.62, 8.954, -1.062], [-2.124, 2.953, -1.062], [-8.496, 6.048, 1.062], [-6.372, 7.501, 1.062], [-4.248, 6.048, 1.062], [-2.124, 7.501, 1.062], [0.0, 0.047, 1.062], [-10.62, 7.501, 1.062], [0.0, 6.048, 1.062], [-2.124, 1.5, 1.062], [-8.496, 4.501, 3.186], [-4.248, 4.501, 3.186], [-8.496, 10.502, 3.186], [0.0, 4.501, 3.186], [-6.372, 8.954, 3.186], [-2.124, 8.954, 3.186], [-10.62, 8.954, 3.186], [-2.124, 2.953, 3.186], [-8.496, 6.048, 5.309], [-6.372, 7.501, 5.309], [-4.248, 6.048, 5.309], [-2.124, 7.501, 5.309], [0.0, 0.047, 5.309], [-10.62, 7.501, 5.309], [0.0, 6.048, 5.309], [-2.124, 1.5, 5.309], [-4.262, 4.51, 7.422], [-2.143, 2.928, 7.436], [-2.13, 8.929, 7.416], [-8.478, 4.528, 7.438], [-6.358, 8.944, 7.435], [-10.6, 8.969, 7.438], [-8.467, 10.574, 7.473], [-0.017, 4.515, 7.536], [-2.243, 1.524, 9.627], [-4.222, 5.936, 9.682], [-6.313, 7.525, 9.644], [-2.196, 7.59, 9.616], [-8.472, 5.985, 9.686], [-10.528, 7.585, 9.669], [-0.02, 0.134, 9.71], [-0.14, 6.014, 9.778], [-9.352, 9.588, 10.955], [-5.565, 9.668, 10.986], [-6.294, 3.845, 11.059], [-2.964, 3.536, 11.126], [-0.875, 5.004, 12.5], [-7.274, 9.63, 13.202], [-3.919, 8.941, 13.178], [-0.564, 8.274, 13.154], [2.125, 4.305, 13.247], [-7.69, 6.292, 13.358], [-10.982, 6.933, 13.419], [-4.298, 5.649, 13.397], [-1.506, 1.658, 13.438], [-6.239, 4.363, 14.245], [-2.901, 3.666, 14.301], [-9.574, 4.989, 14.332], [-9.102, 8.235, 14.357], [-5.81, 7.577, 14.342], [-8.636, 11.653, 14.356], [-2.498, 7.007, 14.372], [0.878, 6.358, 14.388], [0.38, 2.857, 14.439], [-1.044, 4.976, 15.904], [-4.821, 2.348, 15.963], [-3.899, 8.973, 15.976], [-7.206, 9.619, 16.006], [2.243, 4.283, 16.031], [-7.673, 6.29, 16.031], [-4.348, 5.643, 16.032], [-1.555, 1.632, 16.074], [-10.981, 6.94, 16.077], [-2.451, 6.988, 17.577], [-6.254, 4.295, 17.578], [-5.771, 7.638, 17.6], [-2.932, 3.663, 17.599], [-9.56, 4.947, 17.607], [-9.081, 8.289, 17.624], [0.791, 6.287, 17.597], [0.347, 2.971, 17.628], [-8.625, 11.613, 17.624], [-1.552, 1.624, 19.234], [2.238, 4.299, 19.24], [-10.983, 6.954, 19.235], [-0.589, 8.311, 19.204], [-1.065, 4.973, 19.22], [-3.882, 8.972, 19.208], [-4.36, 5.626, 19.206], [-7.197, 9.623, 19.217], [-7.658, 6.291, 19.204], [-2.956, 3.629, 20.822], [0.818, 6.315, 20.827], [0.342, 2.966, 20.815], [-6.25, 4.296, 20.805], [-2.468, 6.973, 20.811], [-9.55, 4.955, 20.793], [-5.77, 7.632, 20.802], [-8.626, 11.617, 20.823], [-9.084, 8.295, 20.81]]}}, {"contact_face": "(100)", "contact_strains_percent": [4.9, -1.1], "area_angstrom2": 102.0, "formula": "As25In50P28Ta72", "electron_barrier_eV": 0.06, "hole_barrier_eV": 0.7, "interface_energy_J_per_m2": -0.07, "rough_electron_barriers_at_the_semiconductors_upper_and_lower_faces_from_the_field_in_its_middle_eV": [-0.03, 0.14], "depth_of_the_deepest_atom_whose_bonding_differs_from_the_bulks_angstrom": 4.1, "k_mesh": [4, 4, 1], "largest_force_eV_per_angstrom": 0.071, "relaxation_settled": true, "thickest_mixed_layer_angstrom": 0.0, "contact_atoms": 72, "contact_atoms_over_3.6_angstrom_from_the_semiconductors": 36, "structure_from_the_learned_potential": {"lattice_angstrom": [[8.496, 6.001, 0.0], [-8.496, 6.001, 0.0], [-5.409, 1.265, 38.987]], "species": ["Ta", "Ta", "Ta", "Ta", "Ta", "Ta", "Ta", "Ta", "Ta", "Ta", "Ta", "Ta", "Ta", "Ta", "Ta", "Ta", "Ta", "Ta", "Ta", "Ta", "Ta", "Ta", "Ta", "Ta", "Ta", "Ta", "Ta", "P", "P", "P", "P", "As", "As", "As", "In", "In", "As", "In", "In", "In", "In", "In", "In", "P", "P", "In", "P", "In", "P", "In", "As", "As", "As", "As", "In", "In", "In", "In", "In", "P", "In", "P", "In", "P", "In", "P", "As", "As", "As", "As", "In", "In", "In", "In", "In", "P", "In", "P", "In", "P", "In", "P", "As", "As", "As", "As", "In", "In", "In", "In", "In", "P", "In", "P", "In", "P", "In", "P", "As", "In", "As", "In", "In", "In", "As", "As", "In", "P", "P", "P", "P", "In", "In", "In", "In", "In", "In", "As", "In", "In", "In", "In", "As", "As", "As", "As", "P", "P", "P", "P", "Ta", "Ta", "Ta", "Ta", "Ta", "Ta", "Ta", "Ta", "Ta", "Ta", "Ta", "Ta", "Ta", "Ta", "Ta", "Ta", "Ta", "Ta", "Ta", "Ta", "Ta", "Ta", "Ta", "Ta", "Ta", "Ta", "Ta", "Ta", "Ta", "Ta", "Ta", "Ta", "Ta", "Ta", "Ta", "Ta", "Ta", "Ta", "Ta", "Ta", "Ta", "Ta", "Ta", "Ta", "Ta"], "cartesian_positions_angstrom": [[-0.278, 4.258, -15.956], [3.48, 9.572, -15.946], [-3.116, 6.284, -15.956], [2.537, 2.254, -15.94], [4.441, 4.95, -15.94], [6.317, 7.575, -15.927], [0.652, 11.608, -15.924], [1.617, 6.942, -15.919], [-1.231, 8.935, -15.93], [-2.672, 3.936, -14.449], [2.091, 4.6, -14.406], [-5.458, 5.908, -14.375], [-3.581, 8.633, -14.361], [1.116, 9.267, -14.355], [6.785, 5.251, -14.329], [-0.745, 6.62, -14.336], [0.171, 1.926, -14.293], [3.962, 7.236, -14.241], [-0.342, 4.315, -12.79], [6.298, 7.631, -12.76], [0.711, 11.538, -12.723], [2.6, 2.279, -12.709], [-3.098, 6.258, -12.708], [3.476, 9.58, -12.683], [1.55, 6.926, -12.645], [-1.227, 8.948, -12.533], [4.406, 4.894, -12.473], [-2.649, 3.914, -11.852], [1.966, 4.573, -11.835], [-3.61, 8.534, -11.765], [1.156, 9.25, -11.69], [-5.464, 5.936, -11.597], [6.861, 5.385, -11.57], [-0.774, 6.566, -11.5], [0.213, 1.917, -11.03], [3.921, 7.302, -10.844], [4.289, 4.685, -9.59], [-4.41, 4.142, -9.586], [-2.012, 9.006, -9.489], [-1.393, 3.591, -9.114], [1.848, 3.554, -9.074], [0.999, 9.65, -9.011], [0.049, 5.852, -7.57], [2.002, 7.609, -7.531], [-2.002, 1.568, -7.477], [-8.44, 6.007, -7.476], [-2.074, 7.426, -7.437], [-4.24, 6.054, -7.441], [2.143, 1.538, -7.432], [4.264, 6.24, -7.42], [-4.248, 4.501, -5.309], [0.0, 10.502, -5.309], [0.0, 4.501, -5.309], [4.248, 4.501, -5.309], [2.124, 8.954, -5.309], [-2.124, 8.954, -5.309], [-2.124, 2.953, -5.309], [2.124, 2.953, -5.309], [-4.248, 6.048, -3.186], [2.124, 7.501, -3.186], [0.0, 0.047, -3.186], [-2.124, 7.501, -3.186], [0.0, 6.048, -3.186], [-2.124, 1.5, -3.186], [4.248, 6.048, -3.186], [2.124, 1.5, -3.186], [-4.248, 4.501, -1.062], [0.0, 10.502, -1.062], [0.0, 4.501, -1.062], [4.248, 4.501, -1.062], [2.124, 8.954, -1.062], [-2.124, 8.954, -1.062], [-2.124, 2.953, -1.062], [2.124, 2.953, -1.062], [-4.248, 6.048, 1.062], [2.124, 7.501, 1.062], [0.0, 0.047, 1.062], [-2.124, 7.501, 1.062], [0.0, 6.048, 1.062], [-2.124, 1.5, 1.062], [4.248, 6.048, 1.062], [2.124, 1.5, 1.062], [-4.248, 4.501, 3.186], [0.0, 10.502, 3.186], [0.0, 4.501, 3.186], [4.248, 4.501, 3.186], [2.124, 8.954, 3.186], [-2.124, 8.954, 3.186], [-2.124, 2.953, 3.186], [2.124, 2.953, 3.186], [-4.248, 6.048, 5.309], [2.124, 7.501, 5.309], [0.0, 0.047, 5.309], [-2.124, 7.501, 5.309], [0.0, 6.048, 5.309], [-2.124, 1.5, 5.309], [4.248, 6.048, 5.309], [2.124, 1.5, 5.309], [-4.2, 4.406, 7.342], [2.135, 8.95, 7.38], [0.014, 4.467, 7.406], [-2.077, 2.866, 7.447], [2.111, 2.891, 7.45], [-2.234, 8.934, 7.493], [0.002, 10.542, 7.537], [4.165, 4.525, 7.546], [-0.054, 6.107, 9.41], [-6.454, 7.131, 9.457], [0.274, 11.762, 9.573], [-2.309, 7.337, 9.561], [1.983, 7.696, 9.567], [-4.263, 5.646, 9.62], [4.14, 6.151, 9.713], [-1.829, 1.372, 9.758], [0.7, 9.508, 11.206], [-2.177, 8.913, 11.65], [-4.618, 3.657, 11.706], [4.017, 4.367, 11.768], [2.39, 2.186, 11.857], [-1.164, 3.107, 11.866], [0.928, 5.437, 11.96], [3.694, 6.912, 13.085], [-5.717, 5.48, 13.758], [-1.062, 6.22, 13.794], [6.631, 4.913, 13.831], [-0.052, 1.468, 13.836], [0.906, 8.869, 13.989], [-3.765, 8.128, 13.975], [-2.88, 3.497, 14.023], [1.834, 4.182, 14.095], [4.219, 4.473, 14.736], [2.358, 1.86, 14.815], [1.331, 6.542, 14.859], [-1.446, 8.545, 14.884], [-0.523, 3.856, 14.902], [3.242, 9.177, 14.927], [-3.367, 5.838, 14.917], [0.459, 11.152, 14.938], [6.087, 7.191, 14.963], [3.728, 6.832, 16.488], [-5.693, 5.506, 16.58], [-0.969, 6.195, 16.582], [-3.817, 8.217, 16.593], [-0.047, 1.527, 16.601], [6.563, 4.851, 16.602], [0.9, 8.849, 16.636], [-2.872, 3.52, 16.634], [1.865, 4.191, 16.641], [-3.345, 5.866, 18.17], [2.33, 1.846, 18.174], [4.212, 4.539, 18.17], [6.079, 7.178, 18.165], [-1.461, 8.522, 18.168], [1.397, 6.522, 18.165], [0.442, 11.199, 18.178], [3.27, 9.171, 18.173], [-0.506, 3.859, 18.176], [-0.033, 1.529, 19.802], [1.861, 4.193, 19.79], [3.74, 6.855, 19.813], [-5.693, 5.525, 19.81], [-3.809, 8.199, 19.8], [6.568, 4.856, 19.8], [-2.866, 3.525, 19.801], [-0.974, 6.196, 19.796], [0.911, 8.851, 19.805], [0.438, 11.191, 21.414], [2.336, 1.869, 21.416], [4.214, 4.527, 21.433], [3.271, 9.187, 21.411], [-3.328, 5.866, 21.426], [-1.447, 8.522, 21.416], [6.098, 7.193, 21.413], [-0.501, 3.871, 21.421], [1.383, 6.525, 21.431]]}, "structure_relaxed_in_r2scan": {"lattice_angstrom": [[8.496, 6.001, 0.0], [-8.496, 6.001, 0.0], [-5.408, 1.234, 39.032]], "species": ["Ta", "Ta", "Ta", "Ta", "Ta", "Ta", "Ta", "Ta", "Ta", "Ta", "Ta", "Ta", "Ta", "Ta", "Ta", "Ta", "Ta", "Ta", "Ta", "Ta", "Ta", "Ta", "Ta", "Ta", "Ta", "Ta", "Ta", "P", "P", "P", "P", "As", "As", "As", "In", "In", "As", "In", "In", "In", "In", "In", "In", "P", "P", "In", "P", "In", "P", "In", "As", "As", "As", "As", "In", "In", "In", "In", "In", "P", "In", "P", "In", "P", "In", "P", "As", "As", "As", "As", "In", "In", "In", "In", "In", "P", "In", "P", "In", "P", "In", "P", "As", "As", "As", "As", "In", "In", "In", "In", "In", "P", "In", "P", "In", "P", "In", "P", "As", "In", "As", "In", "In", "In", "As", "As", "In", "P", "P", "P", "P", "In", "In", "In", "In", "In", "In", "As", "In", "In", "In", "In", "As", "As", "As", "As", "P", "P", "P", "P", "Ta", "Ta", "Ta", "Ta", "Ta", "Ta", "Ta", "Ta", "Ta", "Ta", "Ta", "Ta", "Ta", "Ta", "Ta", "Ta", "Ta", "Ta", "Ta", "Ta", "Ta", "Ta", "Ta", "Ta", "Ta", "Ta", "Ta", "Ta", "Ta", "Ta", "Ta", "Ta", "Ta", "Ta", "Ta", "Ta", "Ta", "Ta", "Ta", "Ta", "Ta", "Ta", "Ta", "Ta", "Ta"], "cartesian_positions_angstrom": [[-0.29, 4.281, -15.998], [3.457, 9.61, -15.972], [-3.132, 6.303, -15.985], [2.53, 2.267, -15.969], [4.431, 4.964, -15.951], [6.318, 7.591, -15.956], [0.644, 11.628, -15.95], [1.598, 6.966, -15.962], [-1.24, 8.962, -15.946], [-2.686, 3.962, -14.488], [2.079, 4.618, -14.438], [-5.476, 5.947, -14.378], [-3.59, 8.644, -14.381], [1.107, 9.279, -14.379], [6.785, 5.276, -14.348], [-0.768, 6.636, -14.368], [0.182, 1.951, -14.307], [3.936, 7.255, -14.267], [-0.351, 4.336, -12.82], [6.294, 7.655, -12.824], [0.702, 11.548, -12.74], [2.601, 2.3, -12.72], [-3.12, 6.262, -12.719], [3.47, 9.634, -12.76], [1.522, 6.931, -12.691], [-1.245, 8.992, -12.557], [4.416, 4.904, -12.532], [-2.666, 3.906, -11.914], [1.972, 4.597, -11.87], [-3.603, 8.57, -11.75], [1.162, 9.239, -11.713], [-5.49, 5.956, -11.557], [6.852, 5.436, -11.579], [-0.811, 6.594, -11.504], [0.195, 1.948, -11.064], [3.921, 7.325, -10.912], [4.303, 4.748, -9.574], [-4.336, 3.961, -9.504], [-2.026, 9.029, -9.442], [-1.352, 3.548, -9.111], [1.874, 3.589, -9.092], [0.944, 9.679, -9.047], [0.06, 5.861, -7.588], [2.007, 7.634, -7.548], [-2.0, 1.543, -7.44], [-8.414, 6.042, -7.445], [-2.088, 7.391, -7.427], [-4.265, 6.034, -7.472], [2.163, 1.55, -7.445], [4.256, 6.253, -7.405], [-4.248, 4.501, -5.309], [0.0, 10.502, -5.309], [0.0, 4.501, -5.309], [4.248, 4.501, -5.309], [2.124, 8.954, -5.309], [-2.124, 8.954, -5.309], [-2.124, 2.953, -5.309], [2.124, 2.953, -5.309], [-4.248, 6.048, -3.186], [2.124, 7.501, -3.186], [0.0, 0.047, -3.186], [-2.124, 7.501, -3.186], [0.0, 6.048, -3.186], [-2.124, 1.5, -3.186], [4.248, 6.048, -3.186], [2.124, 1.5, -3.186], [-4.248, 4.501, -1.062], [0.0, 10.502, -1.062], [0.0, 4.501, -1.062], [4.248, 4.501, -1.062], [2.124, 8.954, -1.062], [-2.124, 8.954, -1.062], [-2.124, 2.953, -1.062], [2.124, 2.953, -1.062], [-4.248, 6.048, 1.062], [2.124, 7.501, 1.062], [0.0, 0.047, 1.062], [-2.124, 7.501, 1.062], [0.0, 6.048, 1.062], [-2.124, 1.5, 1.062], [4.248, 6.048, 1.062], [2.124, 1.5, 1.062], [-4.248, 4.501, 3.186], [0.0, 10.502, 3.186], [0.0, 4.501, 3.186], [4.248, 4.501, 3.186], [2.124, 8.954, 3.186], [-2.124, 8.954, 3.186], [-2.124, 2.953, 3.186], [2.124, 2.953, 3.186], [-4.248, 6.048, 5.309], [2.124, 7.501, 5.309], [0.0, 0.047, 5.309], [-2.124, 7.501, 5.309], [0.0, 6.048, 5.309], [-2.124, 1.5, 5.309], [4.248, 6.048, 5.309], [2.124, 1.5, 5.309], [-4.185, 4.401, 7.33], [2.145, 8.964, 7.377], [0.025, 4.473, 7.402], [-2.055, 2.858, 7.464], [2.124, 2.892, 7.459], [-2.227, 8.926, 7.494], [-0.004, 10.546, 7.523], [4.185, 4.533, 7.531], [-0.033, 6.159, 9.377], [-6.472, 7.117, 9.442], [0.264, 11.775, 9.538], [-2.314, 7.318, 9.552], [2.019, 7.7, 9.564], [-4.282, 5.63, 9.623], [4.152, 6.127, 9.718], [-1.847, 1.393, 9.798], [0.707, 9.54, 11.22], [-2.158, 8.905, 11.621], [-4.667, 3.502, 11.64], [4.017, 4.396, 11.79], [2.443, 2.136, 11.868], [-1.131, 3.193, 11.894], [0.98, 5.487, 11.972], [3.648, 6.922, 13.153], [-5.714, 5.492, 13.756], [-1.068, 6.204, 13.773], [6.607, 4.926, 13.846], [-0.018, 1.48, 13.814], [0.896, 8.858, 14.017], [-3.777, 8.15, 14.006], [-2.891, 3.467, 14.045], [1.844, 4.186, 14.122], [4.223, 4.485, 14.809], [2.358, 1.855, 14.865], [1.302, 6.556, 14.928], [-1.453, 8.551, 14.926], [-0.516, 3.85, 14.934], [3.228, 9.2, 14.99], [-3.358, 5.829, 14.946], [0.456, 11.159, 14.971], [6.111, 7.191, 15.032], [3.716, 6.848, 16.498], [-5.699, 5.52, 16.615], [-0.99, 6.2, 16.609], [-3.815, 8.212, 16.643], [-0.036, 1.527, 16.623], [6.571, 4.855, 16.63], [0.894, 8.86, 16.666], [-2.879, 3.526, 16.656], [1.864, 4.204, 16.671], [-3.35, 5.859, 18.207], [2.324, 1.851, 18.19], [4.215, 4.54, 18.195], [6.076, 7.183, 18.188], [-1.465, 8.529, 18.21], [1.378, 6.537, 18.195], [0.436, 11.2, 18.221], [3.267, 9.175, 18.2], [-0.515, 3.86, 18.205], [-0.028, 1.529, 19.825], [1.843, 4.196, 19.793], [3.73, 6.859, 19.838], [-5.7, 5.526, 19.841], [-3.823, 8.195, 19.824], [6.56, 4.848, 19.829], [-2.876, 3.524, 19.833], [-0.982, 6.185, 19.823], [0.899, 8.845, 19.845], [0.428, 11.185, 21.423], [2.314, 1.871, 21.438], [4.198, 4.53, 21.452], [3.266, 9.184, 21.427], [-3.331, 5.86, 21.45], [-1.463, 8.508, 21.444], [6.084, 7.19, 21.416], [-0.506, 3.866, 21.454], [1.372, 6.508, 21.459]]}}], "notes_on_the_results": {"notes": ["in cell 1 the two interfaces together are rich in the semiconductor's anions, as the search could choose among a face's endings and add atoms; a real contact with fewer to draw on could have another barrier", "at electron barriers under 0.10 eV the Fermi level is inside r²SCAN's own conduction band, whose electrons may hold the barrier up", "a negative interface energy may mean that the two crystals gain by reacting, or may come from where a free chemical potential was put in its range. The barrier is that of the arrangements found, and another search could give a different one", "the search could add or remove atoms at the chemical potentials given, as if from a reservoir, and the interface energy includes what that gained; had the two crystals been their only source, with pure elements left over or the alloy's proportions shifted, the same cells would give −0.06 J/m², or less if those elements reacted in turn"]}, "run_times": ["structure search with the learned potential PET-MAD, 5 runs (89 to 175 atoms): 512 to 881 s each on 16 vCPUs (AMD EPYC, Intel Xeon).", "r²SCAN relaxation in our DFT code, 2 runs (169 to 175 atoms): 373 to 1,111 s each on 16 vCPUs (AMD EPYC, Intel Xeon).", "r²SCAN single point in our DFT code (169 atoms): 355 s on 60 vCPUs (AMD EPYC).", "r²SCAN single point in our DFT code (175 atoms): 326 s on 60 vCPUs (AMD EPYC)."]}